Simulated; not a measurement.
{"formula": "CaZnPBr", "space_group": "R-3m", "property": "refractive index and optical absorption", "method": {"name": "r²SCAN+rVV10 by independent particles, moved to HSE06's gap, without excitons, local fields, phonons or spin–orbit coupling", "program": "dft", "known_error": "In our tests on 54 crystals with direct gaps over 1.2 eV, it missed the refractive index measured below the gap by 3% on average, while Abbe numbers were about a quarter too high, and absorption near the edge was often only half the measured."}, "notes": ["Local fields would lower the index and the absorption most for light polarised perpendicular to its layers. In our tests on four layered semiconductors, that index less the one within the layers was 0.2 to 0.6 too high, so a large birefringence may be half the real one, and a small one many times too small or of the wrong sign.", "The onsets share the error of HSE06's gap. In our tests on 150 semiconductors to which it gave 1 to 4 eV, HSE06 missed the measured gap by 0.3 eV on average, and was up to about 1 eV too narrow in ionic ones.", "The remaining notes are on the crystal's structure and ground state.", "The gap in r²SCAN+rVV10 is typically 20 to 30% too narrow, by our tests."], "structure": {"cell": {"a": 4.045, "c": 39.667}, "sites": [["Ca", "6c", 0, 0, 0.0853], ["Zn", "6c", 0, 0, 0.3107], ["P", "6c", 0, 0, 0.3737], ["Br", "6c", 0, 0, 0.2067]], "relaxed_in": "r²SCAN+rVV10", "starting_structure": "a calculated one from the Alexandria database"}, "values": {"refractive_index_at_long_wavelengths": 2.46, "electronic_permittivity": 6.03, "refractive_index_at_589_nm": 2.64, "refractive_index_at_589_nm_by_polarisation": {"across c": 2.69, "along c": 2.54}, "birefringence_at_long_wavelengths": 0.094, "birefringence_at_589_nm": 0.15, "abbe_number": null, "onset_of_direct_absorption_at_1_per_μm_eV": 2.95, "onset_above_band_gap_eV": 0.8, "onset_of_direct_absorption_at_10_per_μm_eV": 3.48, "direct_absorption_at_589_nm_per_μm": 0, "efficiency_of_an_ideal_solar_cell_0.5_μm_thick_by_direct_absorption_percent": 4.1}, "ground_state": {"method": "r²SCAN+rVV10", "program": "dft", "energy_above_hull_meV_per_atom": 13, "magnetic_order": "none"}, "notes_on_the_results": {"notes": ["Every transition is moved up by 0.55 eV, which makes the least direct gap 2.20 eV, as in HSE06. The band gap in HSE06 is 2.15 eV, and without phonons nothing is absorbed between the two.", "The transition across r²SCAN+rVV10's least direct gap, at Γ, is forbidden or nearly so: its Kane energy 2|p|²/m is under 0.01 eV. The first transition at that point whose mean Kane energy is 1 eV or more lies 0.78 eV higher.", "Direct absorption that is under 1 per μm, but can still matter in a thick piece, begins at the least direct gap of 2.20 eV.", "Some polarisation reaches 1 per μm at 2.94 eV, and at 3.52 eV all of them do, a spread of 0.58 eV. By axis, it is first reached at 2.94 eV across c and 3.52 eV along c.", "Up to 9 eV, the mean ε₂, smoothed by 0.1 eV, has peaks of 13 at 4.6 eV and 10 at 6.4 eV.", "The mean index rises by 0.1689 from 656 to 486 nm, for an Abbe number of 9.7, which doesn't count, since the crystal absorbs at or near those wavelengths.", "Sunlight (AM1.5G) offers 11.5 mA/cm² above the band gap of 2.15 eV, of which a film 500 nm thick on a mirror, with no reflection at its front, absorbs 2.5. With only the radiative loss of a perfect absorber with that gap, a film's efficiency would be 4.1%."]}, "run_times": {"this_property": ["HSE06 single point with band energies (8 atoms, 64 k-points, bands at 2 k-points): 17 s on 16 vCPUs (Intel Xeon).", "r²SCAN+rVV10 single point with independent-particle optics (8 atoms, 98 k-points, 80 bands, k·p interpolation between the k-points): 50 s on 4 vCPUs (Intel Xeon).", "r²SCAN+rVV10 single point with independent-particle optics (8 atoms, 98 k-points, 1 k-point for the optics, 25 empty bands): 19 s on 4 vCPUs (Intel Xeon).", "Together these used 9.1 vCPU-minutes."]}}